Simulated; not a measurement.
{"material": "amorphous Si₇₈Al₂₂ oxynitride with 49% N", "family": "silicate glasses and oxynitrides", "design": {"base": "Si", "second": "Al", "second_percent": 22, "third": null, "third_percent": 0, "fourth": null, "fourth_percent": 0, "nitrogen": 49}, "nominal_atomic_percent": {"Al": 8.74, "N": 29.54, "O": 30.75, "Si": 30.98}, "method": "One cell of this glass, which learned potentials quenched from the melt and DFT then relaxed. One cell's values scatter about the glass's. Springs kept the hot anions from pairing. So fast a quench leaves more disorder than a real glass has, and the composition may really crystallise or unmix. VASP then calculated the cells in r²SCAN+rVV10 at one k-point, without spin. A cell counts as relaxed if no force is over 0.15 eV/Å. A learned potential proposes how the ions follow a strain or a field, and directions in which it slides are pinned. That can leave one cell's modulus a fifth too high. The moduli are Voigt's averages, an upper bound. Neighbours are counted within 1.32 times the cation's usual distance to its three nearest anions, and their means are over the cations. The mean bond length averages each kind of bond's median. The formation energy is from the elements' crystals and molecules, whose runs had their own cutoff and k-meshes, with no correction. The electrons' responses are plain r²SCAN's. The spectrum is of independent electrons on a finer mesh, with the empty bands raised by HSE06's shift. Tauc's line is fitted where α is 30,000 to 200,000 per cm, and no gap is given where it ends well below the cells' lowest transitions. The index is at 633 nm, from ε∞ in a finite field, with that spectrum's dispersion.", "check_against_measurements": {"summary": "Against measurements on dense films and bulk glasses of oxides and oxynitrides, this method's mean error, and its root-mean-square error in a change, were: density 1% low and 5% (45 cases); Young's modulus 18% low and 21% (29 cases); index 1% high and 3% (34 cases); dielectric constant κ 3% low and 37% (76 cases); Tauc gap 13% low and 23% (31 cases, and 1 with no value). Over amorphous materials of all sorts, they were 1% high and 2% for 50 bond lengths, and 1% high and 13% for 53 coordination numbers. No formation energy or thermal conductivity was compared.", "properties": {"density": {"bar": "met", "least_change_taken_as_resolved": "12%"}, "Young's modulus": {"bar": "missed, with an error in a change of 21% (23% among films), against a bar of 11% and 64% for predicting no change", "least_change_taken_as_resolved": "26%"}, "refractive index": {"bar": "missed, with an error in a change of 4.1% among films, against a bar of 3.5% and 19% for predicting no change", "least_change_taken_as_resolved": "7%"}, "dielectric constant κ": {"bar": "missed, with an error in a change of 37% (45% among films), against a bar of 15% and 90% for predicting no change", "least_change_taken_as_resolved": "57%"}, "Tauc gap": {"bar": "missed, with an error in a change of 23%, against a bar of 9% and 39% for predicting no change", "least_change_taken_as_resolved": "26%"}, "mean bond length": {"bar": "missed, with an error in a change of 2.7% among films, against a bar of 2% and 22% for predicting no change", "least_change_taken_as_resolved": "4%"}, "mean coordination number": {"bar": "missed, with an error in a change of 13% (15% among films), against a bar of 10% and 69% for predicting no change", "least_change_taken_as_resolved": "17%"}}}, "atoms_in_the_cell": {"Al": 9, "N": 29, "O": 30, "Si": 30}, "density_g_per_cm3": 2.909, "youngs_modulus_gpa": 183.188, "mean_coordination": 4.103, "mean_bond_length_angstrom": 1.731, "formation_energy_ev_per_atom": -1.986, "static_dielectric_constant": 7.244, "refractive_index": 1.811, "tauc_gap_ev": 5.25, "bulk_modulus_gpa": 118.398, "shear_modulus_gpa": 73.739, "electronic_dielectric_constant": 3.21, "hse06_gap_between_levels_at_gamma_ev": 4.344, "failures": [], "structure_from_the_learned_potential": {"cubic_cell_side_angstrom": 10.414, "positions_angstrom": {"Al": [[8.82, 8.755, 2.924], [7.901, 0.45, 8.027], [9.265, 6.732, 5.036], [1.45, 4.172, 8.605], [1.41, 1.476, 0.357], [7.034, 8.805, 10.187], [0.522, 6.669, 7.046], [3.28, 0.299, 7.917], [5.193, 4.351, 4.383]], "N": [[4.273, 5.426, 5.736], [6.263, 9.994, 5.271], [1.721, 0.025, 1.652], [5.165, 8.52, 10.309], [1.114, 2.542, 9.215], [8.307, 3.99, 6.099], [1.902, 9.724, 4.453], [0.249, 0.12, 9.688], [6.913, 4.976, 3.678], [7.928, 1.496, 5.507], [5.413, 7.237, 2.567], [0.174, 8.039, 8.161], [1.344, 5.121, 6.954], [1.124, 8.047, 0.348], [4.018, 9.322, 2.667], [7.921, 7.487, 9.291], [7.975, 1.63, 1.02], [4.284, 6.618, 8.43], [9.297, 1.678, 7.755], [8.979, 2.719, 3.553], [2.078, 5.456, 9.853], [9.371, 9.539, 1.364], [8.262, 9.322, 7.063], [8.945, 10.144, 4.109], [8.969, 6.513, 6.85], [5.323, 2.567, 5.141], [3.135, 1.616, 3.501], [4.653, 9.445, 7.656], [1.426, 0.309, 7.376]], "O": [[10.277, 1.755, 1.19], [0.41, 1.444, 5.132], [2.713, 3.315, 5.498], [3.282, 0.884, 6.016], [8.116, 7.267, 2.299], [6.54, 9.732, 1.504], [8.167, 7.978, 4.633], [0.529, 7.375, 5.325], [2.691, 9.095, 9.04], [7.914, 10.257, 9.672], [3.692, 1.461, 9.202], [6.378, 5.22, 7.347], [6.82, 1.873, 7.766], [0.307, 8.239, 2.956], [4.197, 8.307, 5.159], [3.348, 4.143, 7.972], [9.64, 5.249, 4.006], [2.839, 2.582, 1.024], [6.061, 7.536, 6.522], [4.515, 4.06, 10.106], [9.47, 4.178, 1.605], [7.143, 5.62, 0.797], [8.288, 4.771, 8.852], [4.032, 4.102, 3.038], [9.873, 5.973, 10.283], [1.346, 3.641, 2.958], [5.286, 1.691, 0.819], [6.395, 1.293, 3.173], [0.947, 5.944, 1.944], [2.629, 7.198, 3.636]], "Si": [[7.982, 5.176, 7.307], [2.719, 0.02, 3.005], [4.226, 8.323, 8.899], [6.519, 1.034, 1.616], [5.288, 8.944, 6.181], [0.955, 6.359, 0.354], [4.134, 7.864, 3.617], [1.576, 0.442, 5.717], [6.379, 1.255, 4.802], [3.72, 2.12, 5.046], [0.604, 9.147, 1.526], [2.862, 3.082, 2.648], [8.078, 2.457, 6.888], [0.386, 1.294, 8.336], [9.069, 2.62, 1.849], [8.295, 4.125, 4.338], [2.892, 4.644, 6.414], [3.656, 5.206, 9.248], [8.86, 7.966, 7.91], [9.305, 1.308, 4.518], [7.957, 9.497, 5.386], [1.416, 8.135, 4.171], [1.023, 8.954, 9.288], [5.148, 8.707, 1.569], [9.173, 0.436, 0.366], [4.18, 2.47, 10.348], [8.269, 5.954, 10.027], [5.196, 6.226, 6.949], [6.889, 6.219, 2.359], [0.2, 4.731, 2.633]]}}, "structure_relaxed_by_dft": {"cubic_cell_side_angstrom": 10.401, "positions_angstrom": {"Al": [[8.804, 8.739, 2.917], [7.874, 0.447, 8.033], [9.243, 6.732, 5.024], [1.461, 4.172, 8.596], [1.409, 1.47, 0.357], [7.04, 8.788, 10.195], [0.521, 6.658, 7.029], [3.283, 0.299, 7.902], [5.183, 4.353, 4.381]], "N": [[4.261, 5.425, 5.728], [6.251, 9.986, 5.251], [1.711, 0.028, 1.651], [5.166, 8.511, 10.3], [1.127, 2.537, 9.201], [8.296, 3.98, 6.093], [1.894, 9.711, 4.444], [0.244, 0.115, 9.674], [6.9, 4.968, 3.677], [7.932, 1.482, 5.499], [5.397, 7.226, 2.563], [0.178, 8.034, 8.138], [1.34, 5.109, 6.945], [1.13, 8.039, 0.341], [4.014, 9.318, 2.671], [7.913, 7.472, 9.286], [7.962, 1.635, 1.012], [4.291, 6.615, 8.421], [9.269, 1.675, 7.782], [8.973, 2.722, 3.543], [2.094, 5.445, 9.857], [9.351, 9.519, 1.355], [8.241, 9.317, 7.059], [8.949, 10.132, 4.099], [8.956, 6.504, 6.84], [5.323, 2.571, 5.141], [3.124, 1.619, 3.505], [4.656, 9.435, 7.647], [1.428, 0.313, 7.362]], "O": [[10.267, 1.759, 1.188], [0.424, 1.457, 5.117], [2.713, 3.295, 5.513], [3.297, 0.859, 6.002], [8.091, 7.258, 2.286], [6.541, 9.716, 1.507], [8.146, 7.977, 4.623], [0.524, 7.362, 5.312], [2.693, 9.089, 9.022], [7.9, 10.242, 9.668], [3.703, 1.455, 9.188], [6.365, 5.205, 7.33], [6.796, 1.857, 7.745], [0.299, 8.23, 2.948], [4.177, 8.3, 5.161], [3.351, 4.144, 7.972], [9.618, 5.252, 3.998], [2.831, 2.579, 1.025], [6.059, 7.525, 6.503], [4.528, 4.052, 10.107], [9.442, 4.19, 1.598], [7.13, 5.597, 0.795], [8.272, 4.753, 8.844], [4.024, 4.104, 3.034], [9.872, 5.956, 10.254], [1.334, 3.639, 2.951], [5.261, 1.671, 0.839], [6.398, 1.303, 3.17], [0.938, 5.945, 1.945], [2.62, 7.183, 3.621]], "Si": [[7.97, 5.167, 7.299], [2.714, 0.026, 3.0], [4.228, 8.32, 8.889], [6.514, 1.03, 1.615], [5.286, 8.937, 6.169], [0.962, 6.351, 0.351], [4.125, 7.852, 3.616], [1.581, 0.443, 5.705], [6.375, 1.26, 4.799], [3.723, 2.112, 5.048], [0.597, 9.135, 1.519], [2.852, 3.083, 2.646], [8.07, 2.445, 6.882], [0.388, 1.297, 8.327], [9.055, 2.627, 1.836], [8.277, 4.115, 4.336], [2.889, 4.638, 6.409], [3.671, 5.201, 9.252], [8.848, 7.961, 7.904], [9.308, 1.309, 4.504], [7.951, 9.501, 5.378], [1.408, 8.12, 4.16], [1.024, 8.944, 9.27], [5.136, 8.7, 1.572], [9.164, 0.439, 0.364], [4.177, 2.463, 10.341], [8.261, 5.938, 10.017], [5.188, 6.22, 6.937], [6.866, 6.202, 2.356], [0.188, 4.733, 2.631]]}}, "run_times": ["melt and quench on the learned potential PET-MAD-S 1.6 (with VASP's single points, to correct its pressure), 6 runs (96 to 101 atoms): 3,061 to 7,042 s each on 4 vCPUs (AMD EPYC, Intel Xeon).", "r²SCAN+rVV10 relaxation in VASP, 6 runs (96 to 101 atoms): 218 to 315 s each on 16 vCPUs (AMD EPYC, Intel Xeon).", "r²SCAN response to a field in VASP, 4 runs (98 to 101 atoms): 784 to 1,192 s each on 16 vCPUs (AMD EPYC).", "r²SCAN+rVV10 force constants in VASP, 4 runs (98 to 101 atoms): 425 to 821 s each on 16 vCPUs (AMD EPYC).", "r²SCAN+rVV10 elastic constants in VASP, 6 runs (96 to 101 atoms): 622 to 815 s each on 16 vCPUs (AMD EPYC, Intel Xeon).", "HSE06 levels in VASP, 4 runs (98 to 101 atoms): 110 to 138 s each on 16 vCPUs (AMD EPYC).", "r²SCAN optical spectrum in VASP, 4 runs (98 to 101 atoms): 463 to 552 s each on 16 vCPUs (AMD EPYC)."]}